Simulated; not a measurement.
{"material": "amorphous Hf₅₄Si₃₃Al₁₃ oxide", "nominal_atomic_percent": {"Al": 4.43, "Hf": 18.4, "O": 65.93, "Si": 11.24}, "how_its_cells_were_made": "The learned potential PET-MAD-S 1.6 cooled 6 melts of about 98 atoms (starting temperature 3900 to 4500 K) at 86 to 99 K/ps, with its pressure corrected to DFT's, to 45% of their starting temperature, and then to 300 K in a few ps. VASP, in r²SCAN+rVV10 without spin, then relaxed each glass's atoms and volume at 0 K. Springs kept the hot anions from pairing. So fast a quench leaves more disorder than a real glass has, and the composition may really crystallise or unmix.", "cell": "Number 1 of 6. One cell's values scatter about the glass's.", "atoms_in_the_cell": {"Al": 4, "Hf": 18, "O": 64, "Si": 11}, "structure": {"method": "A learned potential's quench, last relaxed in r²SCAN+rVV10 by our DFT code.", "cubic_cell_side_angstrom": 10.738, "positions_angstrom": {"Al": [[6.57, 6.51, 9.32], [2.08, 2.83, 10.08], [0.79, 5.17, 0.93], [10.13, 5.0, 3.81]], "Hf": [[8.3, 5.23, 1.09], [0.43, 9.4, 1.01], [4.23, 1.45, 1.64], [10.04, 7.15, 9.26], [1.14, 4.78, 6.25], [2.99, 7.44, 2.6], [1.89, 2.88, 3.06], [3.98, 8.81, 10.48], [7.38, 9.01, 0.24], [4.53, 4.11, 4.53], [7.04, 1.47, 4.61], [3.57, 5.28, 10.49], [4.76, 3.75, 7.94], [1.61, 0.03, 4.44], [9.02, 10.05, 3.31], [10.23, 1.99, 6.0], [7.76, 7.17, 3.98], [1.08, 9.35, 7.35]], "O": [[4.21, 2.69, 6.16], [7.1, 6.53, 7.53], [7.95, 3.56, 2.03], [5.82, 8.1, 9.8], [0.2, 10.36, 2.85], [1.72, 7.39, 7.3], [0.93, 7.85, 2.83], [5.32, 5.08, 6.26], [2.56, 6.99, 4.51], [8.25, 5.72, 5.38], [4.45, 7.1, 1.03], [5.35, 0.51, 3.18], [2.69, 9.66, 8.76], [5.83, 0.6, 5.89], [7.01, 9.13, 3.22], [7.87, 10.48, 9.87], [3.7, 3.37, 9.57], [2.65, 0.84, 2.94], [8.35, 4.24, 7.79], [0.68, 3.17, 7.17], [2.36, 4.11, 4.73], [9.18, 8.4, 4.38], [0.6, 0.34, 6.44], [5.09, 5.47, 8.98], [9.94, 6.08, 7.49], [8.1, 2.3, 6.25], [10.22, 8.84, 8.21], [1.54, 4.48, 10.21], [10.02, 5.6, 0.15], [3.93, 3.03, 2.95], [9.08, 6.0, 2.88], [0.77, 1.83, 4.37], [2.34, 5.84, 1.41], [8.22, 7.53, 9.88], [6.85, 6.57, 1.99], [3.15, 7.08, 9.46], [6.21, 7.44, 5.21], [8.68, 1.93, 0.28], [6.02, 1.98, 0.97], [6.25, 3.2, 4.28], [1.84, 1.41, 9.15], [0.98, 8.91, 5.28], [3.88, 0.27, 10.52], [7.26, 5.23, 10.25], [10.22, 3.85, 5.1], [0.21, 6.2, 4.88], [2.55, 8.97, 1.13], [9.03, 1.69, 8.51], [9.08, 9.1, 1.38], [2.37, 2.48, 1.04], [4.22, 0.96, 7.98], [7.85, 1.0, 2.61], [4.46, 7.39, 7.17], [8.99, 0.62, 4.81], [6.37, 2.68, 8.3], [10.47, 0.08, 10.43], [0.54, 7.86, 10.56], [5.55, 9.59, 1.15], [2.87, 5.16, 7.49], [3.19, 0.16, 5.68], [4.29, 8.8, 3.32], [4.66, 5.83, 3.32], [5.02, 4.67, 0.99], [0.41, 4.26, 2.45]], "Si": [[7.56, 2.11, 1.44], [5.34, 5.97, 1.86], [9.1, 0.81, 9.93], [8.48, 5.6, 6.95], [5.52, 9.67, 2.82], [3.13, 0.48, 9.07], [5.73, 6.65, 6.48], [4.35, 1.03, 6.35], [1.03, 7.52, 4.43], [3.1, 6.76, 7.83], [7.89, 2.69, 7.81]]}}, "density": {"method": "The volume that VASP's r²SCAN+rVV10 gave after the learned potential's quench.", "known_error": "It was 4% from the measured density (root mean square) in 45 oxide glasses and dense films.", "g_per_cm3": 6.24}, "thermal_conductivity": {"method": "Calculated by the harmonic theory of Allen and Feldman, in r²SCAN+rVV10 without spin, by our plane-wave PAW DFT code. That relaxed the cell's atoms again at its volume, to 0.003 eV/Å, and found its force constants by perturbation theory, at 500 eV and Γ. They were interpolated to 4×4×4 wavevectors, with the long-ranged forces of the Born charges. A mode's diffusivity sums its couplings to the others by the heat flux, and we gave that sum's delta function a Gaussian's standard deviation of 1.3 meV, which is four spacings of the lower half of the modes. The modes have Bose–Einstein statistics, and the structure is frozen at every temperature. Anharmonicity, the long free paths of sound waves, any electrons' heat and a film's interfaces are left out.", "known_error": "It usually reads low, and it failed its check on films. For about 55 bulk oxide glasses at room temperature, it gave a median 0.8 of the measured value, and 0.65 to 1.1 for eight in ten. About a quarter of those were measured as diffusivities, which we multiplied by our own heat capacities. For 19 oxide and nitride films the median was 0.8 too, but that range was 0.5 to 1.6, and it predicted the changes between one laboratory's films no better than assuming none. In–Zn and In–Ga–Zn oxides read 0.45 to 0.75, and no oxide of Hf or Zr could be checked. Other temperatures are nearly unchecked, and the cold values can be much lower still, as Si₃N₄'s was at 100 K.", "at_300_k_w_per_m_k": 0.621, "along_x_y_and_z_at_300_k_w_per_m_k": [0.649, 0.567, 0.647], "by_temperature_w_per_m_k": {"100 K": 0.312, "150 K": 0.426, "200 K": 0.511, "250 K": 0.574, "300 K": 0.621, "400 K": 0.684, "500 K": 0.722, "600 K": 0.746}}, "dielectric_response": {"method": "Perturbation theory in r²SCAN+rVV10 by our DFT code, on a shifted 2×2×2 mesh, with the ions' part from the harmonic modes at Γ. One soft mode can dominate that part in a cell.", "known_error": "These weren't themselves checked against measurements. In 356 oxide cells both constants were a median 2% above those of a method in VASP, whose static constant erred by about 25% against measured oxides. That one was 1.6 to 1.8 times too high for five of nine films with much La or Zr, and only 0.4 to 0.6 of the four highest measured constants, those of Nb₂O₅, SrTa₂O₆, LaLuO₃ and a bismuth borate.", "electronic_dielectric_constant": 3.37, "static_dielectric_constant": 11.3, "mean_born_charges_e": {"Al": 2.92, "Hf": 4.67, "O": -2.09, "Si": 3.45}}, "run_times": ["r²SCAN+rVV10 relaxation, perturbation theory with a field and Allen–Feldman sums in our DFT code (97 atoms): 563 s on 16 vCPUs (AMD EPYC)."]}